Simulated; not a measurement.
{"formula": "TaRu2P", "space_group": "Cmcm", "property": "plasma frequency and Fermi velocity", "method": {"name": "r²SCAN", "program": "The DFT code and BoltzTraP2 26.3.1", "known_error": "In our tests on 28 metals, its plasma frequencies missed the measured ones by 13% in the median and were mostly too high, most of all in the magnets Fe and FeSn, at 1.7 and 2.6 times the measured."}, "notes": ["BoltzTraP2 interpolated the bands from 2019 irreducible k-points. The sums over the Fermi surface are at 300 K, without spin–orbit coupling. The plasma frequency is Drude's, unscreened. All electrons are taken to have one mean free path λ, which isn't calculated. Correlations that make electrons heavier are left out."], "caution": "The crystal's structure or ground state is in some doubt; see the notes after the results.", "structure": {"cell": {"a": 3.706, "b": 9.095, "c": 6.683}, "sites": [["Ta", "4c", 0, 0.0561, 0.25], ["Ru", "8f", 0, 0.3599, 0.0433], ["P", "4c", 0, 0.7749, 0.25]], "relaxed_in": "r²SCAN", "starting_structure": "a calculated one from the Alexandria database"}, "values": {"plasma_frequency_eV": 2.96, "rms_fermi_velocity_1e5_m_per_s": 3.63, "resistivity_times_mean_free_path_1e-16_ohm_m2": 22.0, "lowest_plasma_frequency_eV": 2.34, "highest_plasma_frequency_eV": 3.89, "resistivity_times_mean_free_path_along_best_axis_1e-16_ohm_m2": 13.4, "resistivity_times_mean_free_path_along_worst_axis_1e-16_ohm_m2": 33.8}, "ground_state": {"method": "r²SCAN", "program": "dft", "energy_above_hull_meV_per_atom": 54, "magnetic_order": "none"}, "notes_on_the_results": {"notes": ["The plasma frequency is 3.89 eV along a, 2.37 along b and 2.34 along c, with a root mean square of 2.96. On their own k-mesh, these sums have 0.36 states per eV and atom at the Fermi level.", "The resistivity times λ is 13.4 × 10⁻¹⁶ Ω m² along a, 31.2 along c and 33.8 along b, with a harmonic mean of 22.0.", "The remaining notes are on the crystal's structure and ground state.", "The crystal lies 54 meV per atom above another structure of this formula, one built by analogy with a form of TaNi₂P, in space group Pnma."]}, "run_times": {"this_property": ["r²SCAN single point with band energies (8 atoms, 432 k-points, bands at 124 k-points): 21 s on 4 vCPUs (AMD EPYC).", "r²SCAN single point with band energies, 7 runs (8 atoms, 432 k-points): from 7 s (bands at 315 k-points) to 14 s (bands at 1,009 k-points) on 16 vCPUs (AMD EPYC), summing to 76 s.", "BoltzTraP2, band interpolation and Boltzmann transport, 4 runs (8 atoms, 6 bands): from 3 s (315 irreducible k-points) to 23 s (2,019 irreducible k-points) on 4 vCPUs (AMD EPYC), summing to 36 s.", "Together these used 24 vCPU-minutes."]}}